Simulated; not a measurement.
{"formula": "Er2CdS4", "space_group": "Fd-3m", "property": "a lanthanide's 4f levels, the gap with them, and whether a valence holds", "method": {"name": "r²SCAN+U on the 4f shell, starting from the crystal as relaxed in r²SCAN", "program": "our DFT code", "settings": {"U": 5, "valence": 3}, "run_in": "r²SCAN+U, with Er³⁺ and U = 5 eV", "in_general": "The crystal is recalculated, unmoved, with U on the 4f electrons, their spins usually parallel, without spin–orbit coupling or multiplets. Gaps are mostly too narrow: at U = 5 eV, EuO gets 0.3 eV in its measured cell, against 0.9 measured (Steeneken, arXiv:1203.6771), and less if relaxed without U. Trivalent ions' 4f levels lie 1.5 to 2.5 eV too low against anions' states, which widens Ce³⁺'s gaps. Our DFT code or VASP gives the states and their weights on the 4f shell, and our own scripts steer the shell to its valence and read the levels from those weights.", "caveats": ["Against an anion's states this method often puts a trivalent ion's 4f levels 1.5 to 2.5 eV too low, as measured gaps show.", "The U of 5 eV was chosen here among published values, partly by the measured gaps of the lanthanides' sesquioxides, which may have included this crystal.", "Our PAW files hold the 4f electrons of Er in the core, as those of a trivalent ion, so its 4f moments and levels are left out unless a method treats that shell by name."]}, "notes": ["Which orbitals are filled was chosen by a search in PBEsol+U, which doesn't prove that no filling is lower."], "values": {"band_gap_with_the_4f_electrons_by_r²SCAN+U_in_eV": 1.44, "position_of_the_highest_filled_4f_level_by_r²SCAN+U_in_eV": -5.2, "position_of_the_lowest_empty_4f_level_by_r²SCAN+U_in_eV": 3.5, "whether_the_4f_shell_keeps_its_valence_in_r²SCAN+U": true}, "structure": {"origin_choice": 2, "cell": {"a": 11.155}, "sites": [["Er", "16c", 0, 0, 0], ["Cd", "8b", 0.375, 0.375, 0.375], ["S", "32e", 0.2425, 0.2425, 0.2425]], "relaxed_in": "r²SCAN", "starting_structure": "a measured one from the Crystallography Open Database"}, "notes_on_the_results": {"notes": ["4f levels: our DFT code calculated the crystal again in r²SCAN+U, with U − J = 5 eV on Er's 4f electrons, which are in the valence, without spin–orbit coupling and without moving an atom. It started Er as Er³⁺, 4f¹¹, with all 4f spins parallel.", "The shell keeps that count. Its empty orbitals take 0.02 electrons more, by mixing with the neighbours' states.", "The highest filled 4f level is centred 5.2 eV below the top of the filled states that are less than half 4f, and the lowest empty one 3.5 eV above that top. Against an anion's states this method often puts a trivalent ion's 4f levels 1.5 to 2.5 eV too low, as measured gaps show.", "Band gap with the 4f electrons: 1.44 eV, from states that are 0% 4f to states that are 0% 4f.", "The spin moment on Er is 3.01 μB, and the net spin moment 6.00 μB per formula unit. By Hund's rules the free ion has an orbital moment too, which is left out here, and which adds to the spin, for J = 15/2 and gJ = 9.00 μB."]}, "run_times": {"this_calculation": ["Our DFT code, r²SCAN+U ground state and band edges, after a search of 4f occupations in PBEsol+U (14 atoms, 16 k-points, spin-polarised): 43 s on 16 vCPUs (AMD EPYC)."]}}